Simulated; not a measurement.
{"formula": "Rb2SbClF6", "space_group": "C2/m", "property": "relaxed structure and formation energy", "method": {"name": "r²SCAN", "program": "dft", "known_error": "On oxides and halides in our tests, it missed measured formation enthalpies by 0.07 eV per atom and volumes by 1% on average. Its competing phases and elements may have used any of our builds. Put on one zero, their energies agreed within 0.13 meV per atom in nine of ten, but about one magnetic run in fifty ended in another state."}, "notes": ["DFT took every step of the relaxation. No distortion of lower symmetry was looked for, except any that an order of spins or orbitals brings, so the crystal may be unstable against one.", "The values with spin–orbit coupling rest on a further run, with no atom moved. All the others leave it out.", "The hull is built from a list of measured and predicted phases of these elements, in the same method. Most of those were relaxed by a learned potential and then loosely by DFT, which in a few left the potential's cell as it was.", "A label such as F1 counts that element's sites, in the structure's order.", "The formation energy is relative to bcc Rb, rhombohedral Sb, Cl₂ molecules and F₂ molecules.", "Our list of phases has no other structure of this formula, so none was compared.", "The gap of a halide in r²SCAN is typically 25 to 35% too narrow, by our tests."], "values": {"formation_energy_eV_per_atom": -2.624, "energy_above_hull_meV_per_atom": 52, "cohesive_energy_eV_per_atom": 3.69, "band_gap_eV": 2.98, "gap_is_direct": true, "least_direct_gap_eV": 2.98, "density_g_per_cm3": 3.22, "volume_Å3_per_atom": 22.82, "magnetic_order": "none", "formation_energy_with_spin_orbit_eV_per_atom": -2.62, "band_gap_with_spin_orbit_eV": 2.98, "least_direct_gap_with_spin_orbit_eV": 2.98, "dimensions_of_bonding": 3, "is_polar": false, "nearest_neighbours_Å": {"Sb–F": 1.89, "Rb–F": 2.81, "Rb–Cl": 3.22}, "neighbours": {"Rb": "5 F (1 at 2.81, 2 at 2.95 and 2 at 2.98 Å) and 2 Cl at 3.22 and 3.26 Å", "Sb": "6 F (2 at 1.89 and 4 at 1.90 Å) [SbF₆ octahedron]", "Cl": "4 Rb (2 at 3.22 and 2 at 3.26 Å)", "F1": "1 Sb at 1.89 Å and 1 Rb at 2.81 Å", "F2": "1 Sb at 1.90 Å and 2 Rb at 2.95 and 2.98 Å"}, "shortest_distances_of_other_pairs_Å": {"Rb–Rb": 3.89}, "lowest_mixture_of_other_formulas": [{"formula": "RbSbF6", "space_group": "R-3", "share_of_atoms": 0.8, "formation_energy_eV_per_atom": -2.789, "structure_is_from": "the Materials Project"}, {"formula": "RbCl", "space_group": "Fm-3m", "share_of_atoms": 0.2, "formation_energy_eV_per_atom": -2.225, "structure_is_from": "the Materials Project"}], "energy_above_that_mixture_meV_per_atom": 52}, "structure": {"cell": {"a": 11.549, "b": 8.226, "c": 5.182, "beta": 112.02}, "sites": [["Rb", "4i", 0.3183, 0, 0.8538], ["Sb", "2a", 0, 0, 0], ["Cl", "2d", 0, 0.5, 0.5], ["F", "4i", 0.0928, 0, 0.3872], ["F", "8j", 0.1103, 0.1619, 0.9636]], "relaxed_in": "r²SCAN", "before_relaxation": {"source": "a calculated one from the Alexandria database", "space_group": "P-1", "cell": {"a": 5.341, "b": 6.549, "c": 7.711, "alpha": 70.61, "beta": 71.86, "gamma": 69.39}, "sites": [["Rb", "2i", 0.1582, 0.3103, 0.3228], ["Sb", "1a", 0, 0, 0], ["Cl", "1h", 0.5, 0.5, 0.5], ["F", "2i", 0.0121, 0.0549, 0.7358], ["F", "2i", 0.0668, 0.2843, 0.9549], ["F", "2i", 0.3845, 0.8511, 0.9537]]}}, "notes_on_the_results": {"notes": ["The crystal's relaxation began in space group P-1 with 10 atoms in the primitive cell, and ended within 0.03 Å of the higher symmetry of space group C2/m.", "No moments survive from a start with parallel spins.", "The band gap is direct, at Γ."]}, "run_times": {"relaxation_and_ground_state": ["The learned potential PET-MAD, first guess at the structure, which DFT may not use (10 atoms): 16 s on 4 vCPUs (AMD EPYC).", "r²SCAN single point, 3 runs (10 atoms): from 8 s (36 k-points) to 17 s (48 k-points, spin-polarised) on 4 vCPUs (Intel Xeon), summing to 40 s.", "r²SCAN relaxation, 7 runs (10 atoms): from 5 s (36 k-points, 2 steps) to 20 s (224 k-points, 2 steps) on 16 vCPUs, summing to 83 s.", "r²SCAN single point with band energies (10 atoms, 45 k-points, bands at 154 k-points): 8 s on 16 vCPUs (Intel Xeon).", "r²SCAN single point with band energies (10 atoms, 45 k-points, bands at 7 k-points): 15 s on 4 vCPUs (Intel Xeon).", "r²SCAN+SOC single point with band energies (10 atoms, 36 k-points, bands at 13 k-points): 12 s on 16 vCPUs (Intel Xeon).", "Together these used 32 vCPU-minutes."]}}